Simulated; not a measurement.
{"formula": "Ag3VO4", "space_group": "C2/c", "property": "an insulator's quasiparticle gap, as photoemission measures it", "method": {"name": "G₀W₀, starting from the crystal as relaxed in r²SCAN", "program": "dft", "settings": {"start": "PBE"}, "as_run": ["G₀W₀ from PBE, by the DFT code, on the structure that r²SCAN relaxed in the DFT code, with the screening's full dependence on frequency and without spin–orbit coupling or phonons."], "by_quantity": ["band gap, least direct gap: G₀W₀ from PBE"], "in_general": "One step of many-body perturbation theory corrects a starting functional's band edges for screened exchange and correlation. Excitons, phonons and spin–orbit coupling, which usually lower absorption edges, are left out. Started from r²SCAN it averaged 0.1 eV above 24 simple solids' measured gaps, and started from HSE06 0.3, scattering by 0.2. Those tests extrapolated the basis, where this calculation takes the DFT code's correction for it, and their errors needn't hold where compact d or f levels form a band edge. The DFT code calculates the quasiparticle levels. Our own scripts extrapolate them in k-points, apply the DFT code's correction for the incomplete basis, interpolate the corrections onto the crystal's denser bands, and for heavy atoms may estimate spin–orbit coupling from its effect in r²SCAN.", "caveats": ["One step of GW depends on its start. From PBE it usually leaves gaps too narrow, most with shallow filled d levels, or where it more than doubles PBE's gap."]}, "notes": ["G₀W₀ from PBE, by the DFT code, on the structure that r²SCAN relaxed in the DFT code, with the screening's full dependence on frequency and without spin–orbit coupling or phonons."], "caution": "Some of these results are doubtful; see the notes after them.", "structure": {"cell": {"a": 10.083, "b": 4.986, "c": 10.202, "beta": 115.64}, "sites": [["Ag", "4a", 0, 0, 0], ["Ag", "8f", 0.2378, 0.4528, 0.0945], ["V", "4e", 0, 0.5358, 0.25], ["O", "8f", 0.0931, 0.3329, 0.3979], ["O", "8f", 0.1207, 0.2653, 0.7127]], "relaxed_in": "r²SCAN", "starting_structure": "a measured one from the Crystallography Open Database"}, "values": {"band_gap_by_G₀W₀_from_PBE_in_eV": 1.93, "least_direct_gap_by_G₀W₀_from_PBE_in_eV": 2.4, "excess_of_the_least_direct_gap_over_the_band_gap_by_G₀W₀_from_PBE_in_eV": 0.47}, "notes_on_the_results": {"notes": ["Band gap by G₀W₀: 1.93 eV, indirect, from a point near k = (0, 0.6, 0) to Γ. The least direct gap is 2.40 eV, at a point near k = (0, 0.27, 0). Here k is in the reciprocal axes of the conventional cell.", "In PBE, G₀W₀'s two edge states lie 0.91 eV apart. With bare exact exchange in place of PBE's exchange and correlation they would lie 8.1 eV apart, so screening takes back 6.2 eV. The quasiparticles' weights Z are 0.72 at the top and 0.75 at the bottom.", "Convergence: 32 k-points, with the screening and the empty bands cut off at 100 eV, give an unconverged 1.63 eV between the final edge states. Extrapolating the mesh, from 15 and 32 points, changes that by −0.02 eV. The DFT code's own correction for the incomplete basis, taken from two further runs on that finer mesh, one without it and one with it and with the program's own choice of bands and screening cutoff, changes those states' separation by +0.31 eV. An edge lies between the mesh's points, where the correction is interpolated. The numerical error is about ±0.25 eV, mostly from the basis. That error's share from the basis isn't measured for this crystal, but is taken as 40% of the correction, and at least 0.25 eV.", "The compact d levels of Ag and V converge very slowly with the basis in GW, so where they form a band edge, the gap rests on the DFT code's correction for that basis, and may be off by a few tenths of an eV. But its accuracy isn't established for V, where the error may be larger. Spin–orbit coupling changes r²SCAN's gap by under 0.02 eV."], "on_the_method": {"caveats": ["The compact d levels of Ag and V converge very slowly with the basis in GW, so where they form a band edge, the gap rests on the DFT code's correction for that basis, and may be off by a few tenths of an eV. But its accuracy isn't established for V, where the error may be larger.", "An edge lies between the mesh's points, where the correction is interpolated. The numerical error is about ±0.25 eV, mostly from the basis. That error's share from the basis isn't measured for this crystal, but is taken as 40% of the correction, and at least 0.25 eV."], "uncertainty_of_the_calculation": {"band gap": "0.25 eV"}}}, "run_times": {"this_calculation": ["G₀W₀@PBE quasiparticle energies with their ground state (16 atoms, 15 k-points, 619 bands, 100 eV screening cutoff): 6.1 min on 4 vCPUs (Intel Xeon).", "G₀W₀@PBE quasiparticle energies with their ground state (16 atoms, 32 k-points, 619 bands, 100 eV screening cutoff): 9.1 min on 16 vCPUs (Intel Xeon).", "G₀W₀@PBE quasiparticle energies without the basis correction, with their ground state (16 atoms, 32 k-points, 619 bands, 100 eV screening cutoff): 1.8 min on 16 vCPUs (Intel Xeon).", "G₀W₀@PBE quasiparticle energies with the basis correction, with their ground state (16 atoms, 32 k-points, 424 bands, 100 eV screening cutoff): 81 s on 16 vCPUs (Intel Xeon).", "r²SCAN single point with band energies, 2 runs (16 atoms, 50 k-points): 12 s (bands at 11 k-points) and 15 s (bands at 3 k-points) on 4 vCPUs (Intel Xeon).", "r²SCAN+SOC single point with band energies (16 atoms, 50 k-points, with a search for the band edges over many further k-points): 37 s on 16 vCPUs (Intel Xeon).", "Together these used 3.9 vCPU-hours."]}}